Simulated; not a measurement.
{"material": "amorphous Al₅₅Hf₂₄Si₂₁ oxynitride with 28% N", "nominal_atomic_percent": {"Al": 21.88, "Hf": 9.55, "N": 16.86, "O": 43.35, "Si": 8.36}, "how_its_cells_were_made": "The learned potential PET-MAD-S 1.6 cooled 6 melts of about 100 atoms (starting temperature 4000 to 4500 K) at 88 to 99 K/ps, with its pressure corrected to DFT's, to 45% of their starting temperature, and then to 300 K in a few ps. VASP, in r²SCAN+rVV10 without spin, then relaxed each glass's atoms and volume at 0 K. Springs kept the hot anions from pairing. So fast a quench leaves more disorder than a real glass has, and the composition may really crystallise or unmix.", "cell": "Number 1 of 6. One cell's values scatter about the glass's.", "atoms_in_the_cell": {"Al": 22, "Hf": 9, "N": 16, "O": 43, "Si": 8}, "structure": {"method": "A learned potential's quench, last relaxed in r²SCAN+rVV10 by our DFT code.", "cubic_cell_side_angstrom": 10.507, "positions_angstrom": {"Al": [[0.02, 2.14, 4.78], [6.13, 6.71, 0.15], [8.16, 8.9, 9.87], [3.53, 6.48, 8.81], [1.4, 9.34, 5.56], [8.29, 7.58, 5.71], [1.51, 2.03, 8.97], [4.21, 9.76, 6.54], [8.86, 2.16, 9.45], [5.07, 9.06, 9.66], [0.28, 5.48, 5.8], [3.02, 1.93, 5.92], [2.45, 9.6, 9.03], [7.08, 10.32, 7.55], [0.04, 4.49, 8.96], [2.16, 3.98, 3.77], [2.83, 6.54, 5.79], [2.84, 0.56, 0.77], [5.27, 4.92, 2.65], [10.03, 7.55, 3.55], [3.79, 10.39, 3.68], [4.35, 2.49, 2.25]], "Hf": [[8.58, 4.31, 4.23], [2.58, 4.31, 0.77], [0.36, 7.47, 8.15], [4.28, 3.76, 8.16], [8.6, 0.82, 1.97], [5.71, 4.74, 5.67], [7.85, 5.62, 8.63], [9.9, 0.01, 7.6], [6.12, 1.65, 5.02]], "N": [[1.31, 7.51, 6.33], [3.63, 4.15, 2.73], [9.68, 8.97, 8.87], [3.04, 0.08, 5.44], [3.68, 4.9, 9.73], [2.15, 7.68, 9.39], [9.39, 2.64, 3.25], [8.26, 9.47, 6.43], [4.87, 8.7, 3.51], [2.47, 0.14, 2.48], [10.29, 0.39, 5.42], [4.99, 1.31, 3.45], [9.42, 6.18, 4.7], [4.6, 3.05, 5.91], [1.36, 6.01, 1.05], [1.05, 8.58, 3.84]], "O": [[4.17, 8.08, 6.0], [3.64, 5.68, 7.18], [8.15, 10.0, 0.7], [0.57, 5.32, 7.57], [9.91, 2.05, 0.68], [1.35, 9.83, 7.52], [1.84, 5.28, 4.89], [7.66, 7.17, 9.95], [10.06, 3.73, 5.54], [10.22, 10.5, 2.51], [8.89, 3.88, 8.88], [5.74, 3.46, 1.57], [6.23, 4.92, 7.59], [7.78, 0.59, 4.07], [3.39, 2.24, 0.8], [10.39, 1.83, 8.44], [5.75, 0.21, 6.42], [4.03, 9.59, 8.21], [1.21, 3.55, 9.86], [6.65, 9.44, 8.97], [8.1, 1.06, 8.23], [5.81, 8.53, 0.8], [6.58, 7.13, 5.38], [1.11, 8.82, 1.07], [7.29, 3.3, 5.49], [5.01, 7.25, 9.34], [9.48, 4.61, 1.44], [1.18, 3.51, 2.29], [1.8, 0.58, 9.84], [8.76, 8.65, 4.18], [7.58, 2.31, 0.24], [6.6, 4.83, 3.76], [5.48, 2.77, 9.35], [5.57, 6.44, 1.85], [1.79, 2.54, 4.77], [2.72, 2.38, 7.7], [6.68, 4.95, 10.3], [9.97, 6.02, 9.79], [3.39, 7.56, 1.47], [9.52, 7.16, 1.89], [3.75, 9.8, 0.03], [4.4, 6.12, 4.58], [8.72, 6.74, 7.27]], "Si": [[1.12, 9.63, 2.53], [8.81, 10.11, 4.94], [5.15, 7.6, 4.77], [10.17, 3.17, 1.85], [4.85, 7.99, 1.98], [10.18, 6.04, 0.97], [6.36, 3.35, 0.07], [2.0, 7.54, 0.63]]}}, "density": {"method": "The volume that VASP's r²SCAN+rVV10 gave after the learned potential's quench.", "known_error": "It was 4% from the measured density (root mean square) in 45 oxide glasses and dense films.", "g_per_cm3": 4.78}, "thermal_conductivity": {"method": "Calculated by the harmonic theory of Allen and Feldman, in r²SCAN+rVV10 without spin, by our plane-wave PAW DFT code. That relaxed the cell's atoms again at its volume, to 0.003 eV/Å, and found its force constants by perturbation theory, at 500 eV and Γ. They were interpolated to 4×4×4 wavevectors, with the long-ranged forces of the Born charges. A mode's diffusivity sums its couplings to the others by the heat flux, and we gave that sum's delta function a Gaussian's standard deviation of 1.5 meV, which is four spacings of the lower half of the modes. The modes have Bose–Einstein statistics, and the structure is frozen at every temperature. Anharmonicity, the long free paths of sound waves, any electrons' heat and a film's interfaces are left out.", "known_error": "It usually reads low, and it failed its check on films. For about 55 bulk oxide glasses at room temperature, it gave a median 0.8 of the measured value, and 0.65 to 1.1 for eight in ten. About a quarter of those were measured as diffusivities, which we multiplied by our own heat capacities. For 19 oxide and nitride films the median was 0.8 too, but that range was 0.5 to 1.6, and it predicted the changes between one laboratory's films no better than assuming none. In–Zn and In–Ga–Zn oxides read 0.45 to 0.75, and no oxide of Hf or Zr could be checked. Other temperatures are nearly unchecked, and the cold values can be much lower still, as Si₃N₄'s was at 100 K.", "at_300_k_w_per_m_k": 0.93, "along_x_y_and_z_at_300_k_w_per_m_k": [0.904, 0.915, 0.971], "by_temperature_w_per_m_k": {"100 K": 0.375, "150 K": 0.576, "200 K": 0.73, "250 K": 0.845, "300 K": 0.93, "400 K": 1.04, "500 K": 1.11, "600 K": 1.15}}, "dielectric_response": {"method": "Perturbation theory in r²SCAN+rVV10 by our DFT code, on a shifted 2×2×2 mesh, with the ions' part from the harmonic modes at Γ. One soft mode can dominate that part in a cell.", "known_error": "These weren't themselves checked against measurements. In 356 oxide cells both constants were a median 2% above those of a method in VASP, whose static constant erred by about 25% against measured oxides. That one was 1.6 to 1.8 times too high for five of nine films with much La or Zr, and only 0.4 to 0.6 of the four highest measured constants, those of Nb₂O₅, SrTa₂O₆, LaLuO₃ and a bismuth borate.", "electronic_dielectric_constant": 3.56, "static_dielectric_constant": 11.0, "mean_born_charges_e": {"Al": 2.81, "Hf": 4.3, "N": -2.43, "O": -2.04, "Si": 3.23}}, "run_times": ["r²SCAN+rVV10 relaxation, perturbation theory with a field and Allen–Feldman sums in our DFT code (98 atoms): 427 s on 16 vCPUs (AMD EPYC)."]}